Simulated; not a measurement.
{"series": "Er on In's site in In2O3, at each charge, as a scatterer of heat", "what_changes": "the charge", "about": "These values are gathered from the members' own records, and the series may have further members that aren't given here. A pair of members is compared in the methods that have both. The methods disagree on it if two put it in opposite orders, each by more than any stated margin, and it's otherwise too close to tell if one is within that margin. Signs are counted likewise. A percentage is null where the mean size is within the margin. Agreement between methods doesn't show that they're right.", "quantities": [{"quantity": "the thermal resistivity that 1e20 defects per cm³ add at 300 K, in m K/kW", "methods_and_checks": ["Each value is from VASP's force constants in that method, our T-matrix for one defect, and phono3py's Boltzmann equation, with our own sum over the three lowest branches. HSE06 and PBEsol take part of their force constants from r²SCAN, so the three aren't independent. Scattering by free carriers is left out, and for dopants that give them the measured added resistivity is typically four times r²SCAN's. For other impurities r²SCAN's is typically off by a factor of 1.6, either way. Both missed our pass mark of 1.5. Defects nearly always lower the conductivity, so the tally of signs says little here."], "members": [{"member": "a charge of +2", "note": "It's at 24d (0.2838, 0, 0.25).", "r²SCAN": 19.5, "HSE06": 15.6, "PBEsol": 19.8}, {"member": "a charge of 0", "note": "It's at 24d (0.2838, 0, 0.25).", "r²SCAN": 3.49, "HSE06": 3.29, "PBEsol": 3.71}], "agreement": {"all methods": {"on_each_member's_sign": {"agree": 2, "disagree": 0}, "on_each_pair's_order": {"agree": 1, "disagree": 0}}, "HSE06 against r²SCAN": {"on_each_member's_sign": {"agree": 2, "disagree": 0}, "on_each_pair's_order": {"agree": 1, "disagree": 0}, "mean_difference": -2.05, "mean_absolute_difference_as_percent_of_the_mean_size": 17.8, "mean_absolute_difference_in_changes_between_members_as_percent_of_their_mean_size": 23.1}, "PBEsol against r²SCAN": {"on_each_member's_sign": {"agree": 2, "disagree": 0}, "on_each_pair's_order": {"agree": 1, "disagree": 0}, "mean_difference": 0.26, "mean_absolute_difference_as_percent_of_the_mean_size": 2.3, "mean_absolute_difference_in_changes_between_members_as_percent_of_their_mean_size": 0.5}}}, {"quantity": "the fall in the conductivity, as a mean over directions, at 300 K with 1e20 defects per cm³, in per cent", "methods_and_checks": ["Each value is from VASP's force constants in that method, our T-matrix for one defect, and phono3py's Boltzmann equation, with our own sum over the three lowest branches. HSE06 and PBEsol take part of their force constants from r²SCAN, so the three aren't independent. Scattering by free carriers is left out, and for dopants that give them the measured added resistivity is typically four times r²SCAN's. For other impurities r²SCAN's is typically off by a factor of 1.6, either way. Both missed our pass mark of 1.5. Defects nearly always lower the conductivity, so the tally of signs says little here."], "members": [{"member": "a charge of +2", "note": "It's at 24d (0.2838, 0, 0.25).", "r²SCAN": 20.1, "HSE06": 16.1, "PBEsol": 19.5}, {"member": "a charge of 0", "note": "It's at 24d (0.2838, 0, 0.25).", "r²SCAN": 4.3, "HSE06": 3.9, "PBEsol": 4.3}], "agreement": {"margin": 1.0, "all methods": {"on_each_member's_sign": {"agree": 2, "disagree": 0}, "on_each_pair's_order": {"agree": 1, "disagree": 0}}, "HSE06 against r²SCAN": {"on_each_member's_sign": {"agree": 2, "disagree": 0}, "on_each_pair's_order": {"agree": 1, "disagree": 0}, "mean_difference": -2.2, "mean_absolute_difference_as_percent_of_the_mean_size": 18.0, "mean_absolute_difference_in_changes_between_members_as_percent_of_their_mean_size": 22.8}, "PBEsol against r²SCAN": {"on_each_member's_sign": {"agree": 2, "disagree": 0}, "on_each_pair's_order": {"agree": 1, "disagree": 0}, "mean_difference": -0.3, "mean_absolute_difference_as_percent_of_the_mean_size": 2.5, "mean_absolute_difference_in_changes_between_members_as_percent_of_their_mean_size": 3.8}}}, {"quantity": "the guest's mean stiffness against being moved alone, as a change in per cent from that of the atom that it replaces", "methods_and_checks": ["Each value is from VASP's force constants in that method, our T-matrix for one defect, and phono3py's Boltzmann equation, with our own sum over the three lowest branches. HSE06 and PBEsol take part of their force constants from r²SCAN, so the three aren't independent. Scattering by free carriers is left out, and for dopants that give them the measured added resistivity is typically four times r²SCAN's. For other impurities r²SCAN's is typically off by a factor of 1.6, either way. Both missed our pass mark of 1.5."], "members": [{"member": "a charge of +2", "note": "It's at 24d (0.2838, 0, 0.25).", "r²SCAN": 27.0, "HSE06": 30.0, "PBEsol": 31.0}, {"member": "a charge of 0", "note": "It's at 24d (0.2838, 0, 0.25).", "r²SCAN": 4.0, "HSE06": 5.0, "PBEsol": 6.0}], "agreement": {"margin": 2.0, "all methods": {"on_each_member's_sign": {"agree": 2, "disagree": 0}, "on_each_pair's_order": {"agree": 1, "disagree": 0}}, "HSE06 against r²SCAN": {"on_each_member's_sign": {"agree": 2, "disagree": 0}, "on_each_pair's_order": {"agree": 1, "disagree": 0}, "mean_difference": 2.0, "mean_absolute_difference_as_percent_of_the_mean_size": 12.9, "mean_absolute_difference_in_changes_between_members_as_percent_of_their_mean_size": 8.7}, "PBEsol against r²SCAN": {"on_each_member's_sign": {"agree": 2, "disagree": 0}, "on_each_pair's_order": {"agree": 1, "disagree": 0}, "mean_difference": 3.0, "mean_absolute_difference_as_percent_of_the_mean_size": 19.4, "mean_absolute_difference_in_changes_between_members_as_percent_of_their_mean_size": 8.7}}}]}